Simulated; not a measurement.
{"formula": "HfTiO4", "space_group": "P-1", "property": "a calculation that gave no result", "of": {"calculation": "a search for hops in a learned potential", "settings": {"ion": "O", "by": "interstitial"}}, "method": {"name": "a search for hops in a learned potential, for the crystal as relaxed in r²SCAN", "program": "UPET 0.3.1, and the DFT code"}, "notes": ["The remaining notes are on the crystal's structure and ground state.", "In a wide-gap oxide of Ti, V, Nb, Ta, Mo or W, the gap in r²SCAN is typically 0 to 15% below the measured edge of absorption, by our tests."], "structure": {"cell": {"a": 4.88, "b": 5.021, "c": 5.354, "alpha": 94.65, "beta": 92.22, "gamma": 94.22}, "sites": [["Hf", "2i", 0.0248, 0.2801, 0.2184], ["Ti", "2i", 0.473, 0.2427, 0.6911], ["O", "2i", 0.218, 0.0831, 0.8826], ["O", "2i", 0.2474, 0.5915, 0.0779], ["O", "2i", 0.2557, 0.524, 0.5628], ["O", "2i", 0.291, 0.0434, 0.3849]], "relaxed_in": "r²SCAN", "starting_structure": "an ordered model of a disordered alloy, made by putting other elements into a structure from the Materials Project or the Crystallography Open Database and relaxing it with the learned potential PET-OMat"}, "ground_state": {"method": "r²SCAN", "program": "dft", "energy_above_hull_meV_per_atom": 16, "magnetic_order": "none"}, "notes_on_the_results": {"notes": ["No barrier is given for interstitial O, since the search in the learned potential failed to reach the saddle of a hop that may decide the barrier, and a second search, in PET-OMat, gave no sound path either. So DFT had no sound path to calculate. The search ran in the learned potential PET-MAD, in a supercell of 72 atoms that repeats every 9.0 Å, with the crystal's lattice held. The interstitial and its saddles were then relaxed again in a cell of 288 atoms (15.1 Å), whose energies are given. The potential has no notion of charge. The interstitial can rest in several forms. Form A is at (0.12, 0.02, 0.47), with 2 Hf at 2.11 to 2.36 Å and 1 O at 1.47 Å. Form B, which is 0.09 eV higher, is at (0.63, 0.03, 0.12), with 1 Ti at 1.94 Å and 1 O at 1.46 Å. Form C, which is 0.12 eV higher, is at (0.40, 0.47, 0.08), with 2 Ti at 1.99 to 2.28 Å, 1 Hf at 2.20 Å and 1 O at 1.46 Å. Form D, which is 0.17 eV higher, is at (0.71, 0.30, 0.42), with 1 Hf at 2.04 Å, 1 Ti at 2.06 Å and 1 O at 1.43 Å. Energies are counted from the interstitial's lowest form. The interstitial's lowest hops are one from form B to form C, in which 2 atoms move together, by 2.30 and 1.99 Å, with its saddle at 0.72 eV; one from form A to form B, in which 2 atoms move together, by 2.22 and 0.99 Å, at 1.28 eV in the smaller cell; one from form A to form B, in which 2 atoms move together, by 2.20 and 2.17 Å, at 1.62 eV in the smaller cell; one from form A to form B, in which 2 atoms move together, by 2.20 and 0.99 Å, at 1.65 eV in the smaller cell; one from form A to form B, in which 2 atoms move together, by 2.46 and 0.99 Å, at 1.66 eV in the smaller cell. A saddle that is given only for the smaller cell couldn't be followed into the larger. Of 40 candidate hops, 6 were followed to a saddle. As the potential relaxes them, without DFT, the hops that it followed to a saddle cross the crystal along a at 1.62 eV, which is at best an upper limit. That figure doesn't count as a value. Halfway along, and roughly relaxed by the potential in the smaller cell, 2 hops whose saddles weren't reached lie at 0.22 eV and 0.26 eV. The search broke down there, so that is no result. Their bands had their highest images at 13.80 eV and 13.91 eV when given up, which is no result either. The search was then repeated with PET-OMat as the potential. As the potential relaxes them, without DFT, the hops that it followed to a saddle cross the crystal along [210] at 1.31 eV, which is at best an upper limit. That figure doesn't count as a value. Halfway along, and roughly relaxed by the potential in the smaller cell, 2 hops whose saddles weren't reached lie at 0.25 eV and 0.45 eV. The search broke down there, so that is no result. Their bands had their highest images at 30.96 eV and 19.11 eV when given up, which is no result either. Every barrier, place, length and energy here, but the perfect crystal's, comes from structures that the learned potential relaxed and DFT didn't. Fixed settings of the search for hops, unless a run says otherwise: BFGS relaxes the defect's forms to 0.015 eV/Å or for 150 steps, whichever comes first. A band starts with 5 to 9 images between its ends, and has springs of 1 eV/Å² and the improved tangent. FIRE moves it to 0.3 eV/Å or for 25 steps, and then, with its top image climbing and looser limits for the others, to 0.04 eV/Å or for 80 steps. A band that passes a resting place is split there. A top image that hasn't settled is then moved on its own, by BFGS. A hop is given up if its ends relax to other places, if over 0.12 eV/Å is left on its top image, or if an atom jumps over 2.2 Å between images. In a larger cell BFGS relaxes each form and saddle to 0.01 eV/Å or for 110 steps, with a saddle kept from moving along its band. Any band still running 120 minutes into the search is stopped, and so is any relaxation at 180 minutes. Within one search, any second potential only recalculates the energies, with no atom moved, and its figures aren't given here.", "In hindsight, the atoms don't move in step in the hops whose moves are 2.30 and 1.99 Å; and 2.22 and 0.99 Å; and 2.20 and 2.17 Å; and 2.20 and 0.99 Å; and 2.46 and 0.99 Å, though they're said to move together. At the top of each path, at least one of them has under a third of the fastest one's pace, for the length of its move."]}, "run_times": {"this_calculation": ["The learned potential PET-MAD, relaxations and nudged elastic bands for an interstitial's hops (73 atoms, at least 6 paths, minima and saddles relaxed again with 289 atoms): 96 min on 16 vCPUs (Intel Xeon).", "The learned potential PET-OMat, relaxations and nudged elastic bands for an interstitial's hops (73 atoms, at least 6 paths, minima and saddles relaxed again with 289 atoms): 64 min on 16 vCPUs (AMD EPYC).", "Together these used 43 vCPU-hours."]}}